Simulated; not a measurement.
{"formula": "MnIn(BO3)2", "space_group": "P-1", "property": "relaxed structure and formation energy", "method": {"name": "r²SCAN+U (U = 1.7 eV on Mn)", "program": "dft", "known_error": "On oxides and halides with a U in our tests, it missed measured formation enthalpies by 0.03 eV per atom and volumes by 1% on average. Its competing phases and elements may have used any of our builds. Put on one zero, their energies agreed within 0.13 meV per atom in nine of ten, but about one magnetic run in fifty ended in another state."}, "notes": ["A learned potential took the relaxation's first steps, and DFT finished it. No distortion of lower symmetry was looked for, except any that an order of spins or orbitals brings, so the crystal may be unstable against one.", "The hull is built from a list of measured and predicted phases of these elements, in the same method. Most of those were relaxed by a learned potential and then loosely by DFT, which in a few left the potential's cell as it was.", "The energies of the metals with a U, and of O₂, F₂ and Cl₂, each have a shift that is fitted to measured formation enthalpies.", "A label such as O1 counts that element's sites, in the structure's order.", "Our list of phases has no other structure of this formula, so none was compared.", "Its gap is called direct or indirect in the zone of the magnetic cell, which is twice as large as the crystal's primitive cell and folds its bands.", "In our tests on oxides, the gap in r²SCAN with a U missed measured ones by 0.5 eV on average, and was about as often too wide as too narrow.", "r²SCAN+U can choose the wrong magnetic order, or give one to a crystal that really has none."], "caution": "Some of these results are doubtful; see the notes after them.", "values": {"formation_energy_eV_per_atom": -2.351, "energy_above_hull_meV_per_atom": 10, "band_gap_eV": 1.6, "gap_is_direct": false, "least_direct_gap_eV": 1.69, "density_g_per_cm3": 4.88, "volume_Å3_per_atom": 9.79, "magnetic_order": "antiferromagnetic", "kind_of_order_is_decided_in_this_method": true, "net_moment_μB_per_formula_unit": 0.0, "dimensions_of_bonding": 3, "is_polar": false, "nearest_neighbours_Å": {"B–O": 1.36, "Mn–O": 1.95, "In–O": 2.12}, "neighbours": {"Mn": "6 O (4 at 1.95 and 2 at 2.22 Å) [MnO₆ octahedron, uneven bonds]", "In": "6 O (2 at 2.12 and 4 at 2.21 Å) [InO₆ octahedron, angles 87 to 93°]", "B": "3 O (1 at 1.36, 1 at 1.38 and 1 at 1.39 Å)", "O1": "1 B at 1.39 Å, 1 Mn at 1.95 Å (B–O–Mn 119°) and 1 In at 2.21 Å", "O2": "1 B at 1.38 Å, 1 Mn at 1.95 Å (B–O–Mn 122°) and 1 In at 2.21 Å", "O3": "1 B at 1.36 Å, 1 In at 2.12 Å and 1 Mn at 2.22 Å"}, "shortest_distances_of_other_pairs_Å": {"Mn–In": 3.67}, "lowest_mixture_of_other_formulas": [{"formula": "InBO3", "space_group": "R-3c", "share_of_atoms": 0.5, "formation_energy_eV_per_atom": -2.376, "structure_is_from": "the Materials Project"}, {"formula": "MnBO3", "space_group": "C2/c", "share_of_atoms": 0.5, "formation_energy_eV_per_atom": -2.346, "structure_is_from": "the Materials Project"}], "energy_above_that_mixture_meV_per_atom": 10}, "structure": {"cell": {"a": 4.661, "b": 4.73, "c": 5.626, "alpha": 89.87, "beta": 66.55, "gamma": 62.04}, "sites": [["Mn", "1a", 0, 0, 0], ["In", "1g", 0, 0.5, 0.5], ["B", "2i", 0.4956, 0.7575, 0.2366], ["O", "2i", 0.2042, 0.0363, 0.2335], ["O", "2i", 0.2166, 0.2231, 0.7641], ["O", "2i", 0.4985, 0.4699, 0.2517]], "relaxed_in": "r²SCAN+U (U = 1.7 eV on Mn)", "before_relaxation": {"source": "a calculated one from the Alexandria database", "space_group": "P-1", "cell": {"a": 4.718, "b": 4.789, "c": 5.72, "alpha": 89.78, "beta": 66.46, "gamma": 62}, "sites": [["Mn", "1a", 0, 0, 0], ["In", "1g", 0, 0.5, 0.5], ["B", "2i", 0.4947, 0.7576, 0.2373], ["O", "2i", 0.2053, 0.0353, 0.2341], ["O", "2i", 0.2185, 0.2242, 0.7637], ["O", "2i", 0.4984, 0.4708, 0.2517]]}}, "notes_on_the_results": {"notes": ["Through its 6 O, Mn shares corners with 6 In and 6 B. Through its 6 O, In shares corners with 6 Mn and 6 B. Through its 3 O, B shares corners with 3 Mn and 3 In.", "The formation energy is relative to Mn's fitted energy, tetragonal In, α-rhombohedral B and O₂'s fitted energy.", "Occupations of the d shells' natural orbitals, out of 1 for each spin, with U = 1.7 eV on Mn: Mn, majority 1.00 × 3, 0.99, 0.44 and minority 0.23, 0.14, 0.07, 0.05, 0.04.", "The electrons with a U may settle in several states, and this is the lowest that a search found in this cell."]}, "run_times": {"relaxation_and_ground_state": ["The learned potential PET-OMat, first guess at the structure, which DFT may not use (10 atoms): 7 s on 4 vCPUs (Intel Xeon).", "r²SCAN+U single point, 8 runs (spin-polarised): from 9 s (10 atoms, 96 k-points, light settings) to 18 s (10 atoms, 100 k-points) on 4 vCPUs (AMD EPYC), summing to 1.7 min.", "r²SCAN+U single point, 9 runs (spin-polarised): from 6 s (20 atoms, 48 k-points, light settings) to 21 s (20 atoms, 216 k-points) on 16 vCPUs (AMD EPYC), summing to 89 s.", "r²SCAN+U search for the lowest filling of the orbitals, 2 runs (spin-polarised, light settings): 7 s (10 atoms, 3×3×3 k-mesh) and 9 s (20 atoms, 18 k-points) on 4 vCPUs (AMD EPYC).", "r²SCAN+U relaxation (10 atoms, 100 k-points, spin-polarised, 6 steps): 12 s on 16 vCPUs (AMD EPYC).", "r²SCAN+U single point with band energies, 3 runs (20 atoms, 216 k-points, spin-polarised): from 20 s (bands at 15 k-points) to 35 s (bands at 60 k-points) on 16 vCPUs (AMD EPYC), summing to 81 s.", "Together these used 57 vCPU-minutes."]}}